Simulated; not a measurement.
{"material": "amorphous Al₀.₅Ti₀.₅O₁.₅N₀.₁₇ on monolayer WSe₂", "family": "amorphous insulators on monolayer channels", "design": {"channel": "WSe2", "host": "Al", "guest": "Ti", "share": 0.5, "nitrogen": 0.1}, "what": "one periodic stack of amorphous Al₀.₅Ti₀.₅O₁.₅N₀.₁₇ and monolayer WSe₂, with two interfaces", "formula": "Al25Ti25W12H8N9O78Se24", "method": "A stack is periodic, with one perfect trigonal prismatic sheet of 12 formula units between the two faces of a film of the insulator. The film was melted and quenched alone by the learned potential PET-MAD, with every mass set to 25 u, and four hydrogens on each face, which extra anions balance (two H₂O in an oxide). Restraints kept it within 21 Å, the anions apart, and each hydrogen on an anion near its face. That potential, with D3's dispersion, laid the sheet on the film and set the stack's height. Then r²SCAN+rVV10 relaxed its atoms for up to about eight steps at Γ, and r²SCAN at one other k-point lined up the sheet and the film's middle by the potentials at their atoms. The insulator's edges are medians over 6 cells of the glass alone, which PET-MAD quenched and r²SCAN relaxed. They are from PBE0 with 1/ε∞ of exact exchange, in one snapshot of PET-MAD's zero-point and 300 K vibrations. The sheet is cut from the 2H crystal, as r²SCAN+rVV10 relaxes that. Its edges are the free sheet's in HSE06, each moved as spin–orbit coupling moves r²SCAN's. The code is our DFT code, but for the crystal, the spin–orbit shifts and the glass's ε∞, which are VASP's.", "check_against_measurements": {"summary": "This method failed its check, against 20 barriers for holes by photoemission on MoS₂ and WS₂ of one or more layers. A change of insulator was 1.31 eV off (root mean square), where 0.5 was allowed and predicting no change gives 1.28. The values were 1.0 eV off, and the worst, one each of TiO₂ and ZnO, 2.5 eV. Three changes of channel on silica were 0.95 eV off, against 0.57. Six conduction edges by internal photoemission were from 0.4 eV too low to 1.4 eV too high. These figures are from before hydrogen was tethered to the anions in the melt. The channel's gap, which the barrier for electrons subtracts, is unchecked, as are the density, the permittivity and the bonds.", "properties": {}}, "caveats": ["The barriers rest on the dipoles of the film's faces, which the potential and the assumed amount of hydrogen set, and the standard errors leave that out. The potential feels no long-range field, and nothing keeps a film unpolarised. So a stack's barriers are for the film's middle, between faces whose own can differ by 2 eV. An insulator that is grown on a sheet may meet it quite differently, and its screening of the sheet's gap isn't included.", "A stack has a gap if r²SCAN gives it over 0.3 eV at its one k-point. The others are averaged in, and the mean is unsound if they are the majority.", "By our own rule, a cell is partly crystallised if its cations' strongest Bragg peak is over half a perfect crystal's. Glassy ones have 0.15 to 0.4 of it, and some lie between.", "The hybrid's gaps of these glasses can miss those of real films by about 2 eV either way. Silica's is 9.9 eV against a measured 8.9 (Afanas'ev and Stesmans, 2000).", "The quick quench leaves defects in some films, such as molecules of water, or silicon with under four anions."], "this_stack": {"electron_barrier_ev": 0.259, "hole_barrier_ev": 2.843, "r2scan_gap_at_one_k_point_ev": 1.704}, "mean_of_all_stacks": {"electron_barrier_ev": 0.276, "hole_barrier_ev": 2.832, "percent_with_a_gap": 100.0}, "partly_crystallised": false, "strongest_bragg_peak_of_the_cations": 0.24, "closest_pair_across_without_hydrogen": {"atoms": "Se–O", "angstrom": 3.12}, "hydrogens_on_no_anion": 0, "oxygens_with_two_or_more_hydrogens": 0, "quench_ps": 14.7, "structure_from_learned_potential": {"lattice_angstrom": [[11.424, 0.0, 0.0], [-5.712, 9.894, 0.0], [0.0, 0.0, 25.674]], "sites_fractional": [["W", 0.1712, 0.6723, 0.0647], ["Se", 0.838, 0.3393, 0.0], ["Se", 0.8393, 0.3402, 0.1298], ["W", 0.337, 0.0047, 0.0658], ["Se", 0.005, 0.6731, 0.9999], ["Se", 0.0048, 0.6727, 0.1295], ["W", 0.1716, 0.1734, 0.0656], ["Se", 0.8383, 0.8386, 0.9997], ["Se", 0.837, 0.8386, 0.1289], ["W", 0.3384, 0.5061, 0.0651], ["Se", 0.0066, 0.1734, 1.0], ["Se", 0.0042, 0.1726, 0.1298], ["W", 0.5045, 0.8383, 0.0652], ["Se", 0.1722, 0.5061, 0.9999], ["Se", 0.1713, 0.5063, 0.1296], ["W", 0.5052, 0.3417, 0.0663], ["Se", 0.172, 0.0065, 0.001], ["Se", 0.1703, 0.0053, 0.13], ["W", 0.6705, 0.6715, 0.0646], ["Se", 0.3388, 0.3394, 0.0008], ["Se", 0.3376, 0.3404, 0.1307], ["W", 0.84, 0.0064, 0.0644], ["Se", 0.5041, 0.6725, 0.9998], ["Se", 0.5052, 0.673, 0.1299], ["W", 0.673, 0.1739, 0.0655], ["Se", 0.3387, 0.8399, 0.0007], ["Se", 0.3375, 0.8377, 0.1296], ["W", 0.8379, 0.5061, 0.0649], ["Se", 0.5033, 0.1741, 0.0029], ["Se", 0.5051, 0.1723, 0.1303], ["W", 0.0043, 0.8389, 0.0648], ["Se", 0.6708, 0.505, 0.0002], ["Se", 0.673, 0.5079, 0.1304], ["W", 0.0052, 0.3396, 0.0647], ["Se", 0.6717, 0.0059, 0.0008], ["Se", 0.6735, 0.0059, 0.1289], ["Al", 0.2723, 0.4409, 0.6721], ["O", 0.4298, 0.7943, 0.615], ["Al", 0.393, 0.6273, 0.596], ["Ti", 0.2276, 0.1404, 0.6729], ["O", 0.6118, 0.5328, 0.2877], ["O", 0.0202, 0.907, 0.8642], ["Ti", 0.7221, 0.67, 0.7561], ["O", 0.2947, 0.8078, 0.3612], ["Al", 0.5485, 0.2304, 0.5361], ["O", 0.8786, 0.1846, 0.5145], ["O", 0.3254, 0.6274, 0.8229], ["Ti", 0.0438, 0.1993, 0.3751], ["O", 0.569, 0.7557, 0.2809], ["Ti", 0.1246, 0.6941, 0.3192], ["N", 0.5744, 0.6226, 0.4715], ["N", 0.5513, 0.0922, 0.8927], ["O", 0.787, 0.0129, 0.2958], ["Ti", 0.5286, 0.2169, 0.6603], ["O", 0.6714, 0.9957, 0.5765], ["Ti", 0.4276, 0.6704, 0.7632], ["Ti", 0.7654, 0.1266, 0.3557], ["O", 0.9437, 0.2625, 0.7374], ["O", 0.3629, 0.5182, 0.7293], ["Ti", 0.9033, 0.2337, 0.8034], ["O", 0.2173, 0.8154, 0.611], ["O", 0.9746, 0.9709, 0.2322], ["Al", 0.2734, 0.7312, 0.6572], ["N", 0.1563, 0.2557, 0.6732], ["Ti", 0.5209, 0.4765, 0.4121], ["Al", 0.495, 0.9558, 0.7234], ["O", 0.1818, 0.7036, 0.2532], ["N", 0.6225, 0.7639, 0.774], ["Ti", 0.9291, 0.4147, 0.3715], ["Al", 0.3871, 0.3527, 0.5818], ["O", 0.1459, 0.5559, 0.3599], ["O", 0.3833, 0.7793, 0.718], ["Al", 0.4312, 0.9432, 0.4821], ["O", 0.6614, 0.8076, 0.3862], ["O", 0.844, 0.0811, 0.4075], ["O", 0.1869, 0.9211, 0.7949], ["N", 0.4379, 0.0262, 0.5469], ["O", 0.0797, 0.8358, 0.3314], ["Al", 0.2553, 0.9495, 0.5656], ["O", 0.9565, 0.8106, 0.6301], ["Al", 0.5109, 0.9691, 0.6], ["O", 0.8918, 0.2202, 0.6292], ["N", 0.6428, 0.2605, 0.603], ["O", 0.2093, 0.0245, 0.6176], ["O", 0.5505, 0.3446, 0.3963], ["O", 0.1988, 0.3442, 0.3645], ["O", 0.2406, 0.5661, 0.6441], ["O", 0.8125, 0.697, 0.5329], ["O", 0.5465, 0.4088, 0.5497], ["Ti", 0.8334, 0.3526, 0.6163], ["Al", 0.5834, 0.2274, 0.4281], ["O", 0.0756, 0.1632, 0.4483], ["O", 0.7477, 0.7042, 0.6895], ["Al", 0.6095, 0.9235, 0.2796], ["O", 0.1038, 0.6597, 0.8633], ["O", 0.4935, 0.0429, 0.4235], ["O", 0.6644, 0.0056, 0.7278], ["O", 0.201, 0.0279, 0.421], ["O", 0.0914, 0.9687, 0.702], ["O", 0.2606, 0.2424, 0.5391], ["O", 0.7833, 0.9121, 0.4906], ["O", 0.1261, 0.7383, 0.6965], ["O", 0.7106, 0.0456, 0.8254], ["Al", 0.8493, 0.1063, 0.5774], ["O", 0.8883, 0.8458, 0.7641], ["O", 0.8291, 0.7852, 0.317], ["O", 0.9305, 0.0728, 0.8026], ["Ti", 0.9843, 0.5812, 0.7238], ["Ti", 0.6705, 0.3878, 0.776], ["Al", 0.906, 0.081, 0.4702], ["O", 0.343, 0.063, 0.3307], ["O", 0.9307, 0.8339, 0.4259], ["Ti", 0.9064, 0.7003, 0.3645], ["O", 0.3977, 0.4819, 0.6217], ["O", 0.9018, 0.4178, 0.555], ["O", 0.5192, 0.2384, 0.8143], ["O", 0.9101, 0.4782, 0.6673], ["O", 0.5037, 0.8342, 0.4929], ["O", 0.362, 0.1451, 0.7189], ["O", 0.0503, 0.698, 0.418], ["Al", 0.2829, 0.5169, 0.375], ["O", 0.434, 0.2024, 0.4803], ["Ti", 0.6317, 0.6797, 0.3235], ["Ti", 0.0453, 0.9898, 0.8034], ["O", 0.8745, 0.0048, 0.6936], ["O", 0.4017, 0.257, 0.6332], ["Al", 0.1807, 0.0105, 0.3503], ["O", 0.3102, 0.6208, 0.4305], ["Al", 0.8582, 0.3282, 0.4961], ["Al", 0.6017, 0.1307, 0.8211], ["Ti", 0.1421, 0.5458, 0.8294], ["Al", 0.4217, 0.6495, 0.4813], ["N", 0.9321, 0.5683, 0.3324], ["N", 0.9398, 0.2719, 0.3399], ["Ti", 0.1011, 0.8649, 0.4544], ["Ti", 0.3424, 0.1057, 0.7875], ["O", 0.4868, 0.0289, 0.6625], ["O", 0.6812, 0.2688, 0.4883], ["O", 0.5978, 0.4938, 0.7794], ["Ti", 0.6323, 0.5961, 0.5373], ["Ti", 0.7391, 0.7688, 0.4345], ["O", 0.6415, 0.3183, 0.7118], ["Al", 0.2124, 0.7013, 0.4176], ["O", 0.0545, 0.0624, 0.3361], ["Ti", 0.1472, 0.8431, 0.8611], ["O", 0.3347, 0.5665, 0.535], ["O", 0.2866, 0.9467, 0.8953], ["Ti", 0.7593, 0.9467, 0.762], ["O", 0.5752, 0.0088, 0.3299], ["O", 0.4539, 0.5506, 0.3619], ["O", 0.0837, 0.5366, 0.7635], ["O", 0.3554, 0.3778, 0.4454], ["O", 0.7299, 0.2587, 0.3831], ["O", 0.7604, 0.2826, 0.8067], ["Al", 0.9073, 0.9557, 0.2936], ["Al", 0.1233, 0.8633, 0.6545], ["O", 0.4641, 0.0141, 0.7814], ["Al", 0.9054, 0.8682, 0.6899], ["Al", 0.9731, 0.1846, 0.6839], ["Ti", 0.9452, 0.8619, 0.5623], ["O", 0.8417, 0.5668, 0.7633], ["Al", 0.6419, 0.8632, 0.533], ["O", 0.0339, 0.3607, 0.8438], ["Ti", 0.2737, 0.2103, 0.4723], ["O", 0.9254, 0.0076, 0.576], ["O", 0.2611, 0.8278, 0.4676], ["Al", 0.4222, 0.9826, 0.3583], ["O", 0.5182, 0.9356, 0.2276], ["O", 0.5925, 0.7153, 0.5714], ["O", 0.72, 0.6144, 0.3929], ["O", 0.953, 0.4088, 0.4411], ["O", 0.2132, 0.1495, 0.8025], ["N", 0.1027, 0.9073, 0.525], ["H", 0.2743, 0.7621, 0.242], ["H", 0.5296, 0.4469, 0.2891], ["H", 0.5045, 0.0119, 0.2289], ["H", 0.0128, 0.9148, 0.2251], ["H", 0.444, 0.0302, 0.8954], ["H", 0.5909, 0.0463, 0.9146], ["H", 0.5722, 0.1777, 0.9124], ["H", 0.7219, 0.0101, 0.8579]]}, "structure_after_r2scan": {"lattice_angstrom": [[11.424, 0.0, 0.0], [-5.712, 9.894, 0.0], [0.0, 0.0, 25.674]], "sites_fractional": [["W", 0.1534, 0.6683, 0.0656], ["Se", 0.8206, 0.3354, 0.0009], ["Se", 0.8213, 0.3359, 0.1312], ["W", 0.3198, 0.0008, 0.0663], ["Se", 0.9868, 0.6688, 0.0007], ["Se", 0.9875, 0.6685, 0.1311], ["W", 0.1541, 0.169, 0.0665], ["Se", 0.8208, 0.8349, 0.0008], ["Se", 0.8198, 0.8343, 0.1312], ["W", 0.3206, 0.5022, 0.0663], ["Se", 0.9884, 0.1688, 0.0009], ["Se", 0.9877, 0.1691, 0.1316], ["W", 0.4865, 0.8343, 0.0662], ["Se", 0.1541, 0.5015, 0.0007], ["Se", 0.1535, 0.5023, 0.131], ["W", 0.4872, 0.3368, 0.0672], ["Se", 0.1537, 0.0021, 0.0012], ["Se", 0.1541, 0.0016, 0.1311], ["W", 0.6538, 0.6687, 0.066], ["Se", 0.3211, 0.3356, 0.0015], ["Se", 0.3199, 0.336, 0.1319], ["W", 0.8229, 0.002, 0.0662], ["Se", 0.4869, 0.6682, 0.001], ["Se", 0.4874, 0.6691, 0.1315], ["W", 0.6546, 0.1694, 0.0664], ["Se", 0.3204, 0.8353, 0.0006], ["Se", 0.3193, 0.8336, 0.1307], ["W", 0.8205, 0.5021, 0.0661], ["Se", 0.4859, 0.1704, 0.003], ["Se", 0.4871, 0.168, 0.1317], ["W", 0.9867, 0.8349, 0.0661], ["Se", 0.6532, 0.5016, 0.0013], ["Se", 0.6551, 0.5035, 0.1317], ["W", 0.9873, 0.3349, 0.0659], ["Se", 0.6554, 0.0014, 0.0022], ["Se", 0.6553, 0.0018, 0.1307], ["Al", 0.2763, 0.4425, 0.6716], ["O", 0.4308, 0.7933, 0.615], ["Al", 0.3884, 0.6261, 0.5945], ["Ti", 0.2372, 0.1421, 0.6783], ["O", 0.6144, 0.5256, 0.2871], ["O", 0.0293, 0.9076, 0.8583], ["Ti", 0.7189, 0.6682, 0.7521], ["O", 0.2968, 0.8093, 0.3617], ["Al", 0.5533, 0.2306, 0.5362], ["O", 0.8792, 0.1821, 0.5143], ["O", 0.3322, 0.6252, 0.8224], ["Ti", 0.0444, 0.1981, 0.3765], ["O", 0.575, 0.7502, 0.2814], ["Ti", 0.1325, 0.6978, 0.3189], ["N", 0.5737, 0.6199, 0.4715], ["N", 0.5776, 0.1181, 0.8943], ["O", 0.7844, 0.0099, 0.2963], ["Ti", 0.5334, 0.2163, 0.6615], ["O", 0.674, 0.995, 0.5767], ["Ti", 0.4302, 0.6724, 0.7618], ["Ti", 0.7676, 0.1266, 0.3547], ["O", 0.9532, 0.2688, 0.7361], ["O", 0.3748, 0.5236, 0.7267], ["Ti", 0.9143, 0.238, 0.8022], ["O", 0.219, 0.8159, 0.6115], ["O", 0.977, 0.9754, 0.233], ["Al", 0.2754, 0.7324, 0.6575], ["N", 0.1636, 0.2567, 0.6745], ["Ti", 0.519, 0.4724, 0.4125], ["Al", 0.5003, 0.9585, 0.7237], ["O", 0.2017, 0.726, 0.2548], ["N", 0.6243, 0.7663, 0.7716], ["Ti", 0.9288, 0.4123, 0.3712], ["Al", 0.3879, 0.347, 0.5834], ["O", 0.15, 0.5568, 0.3583], ["O", 0.3858, 0.7824, 0.7179], ["Al", 0.4327, 0.9431, 0.4823], ["O", 0.6628, 0.8052, 0.3851], ["O", 0.8452, 0.0829, 0.4078], ["O", 0.1795, 0.9076, 0.7863], ["N", 0.4406, 0.0267, 0.5473], ["O", 0.0821, 0.8354, 0.3325], ["Al", 0.2588, 0.9524, 0.5675], ["O", 0.9624, 0.8136, 0.6301], ["Al", 0.5134, 0.9679, 0.6003], ["O", 0.8972, 0.2213, 0.6287], ["N", 0.6469, 0.2604, 0.6034], ["O", 0.2193, 0.0277, 0.6215], ["O", 0.5538, 0.344, 0.3956], ["O", 0.1981, 0.3439, 0.3665], ["O", 0.2411, 0.5663, 0.6447], ["O", 0.8116, 0.6934, 0.5338], ["O", 0.5466, 0.4058, 0.5501], ["Ti", 0.8385, 0.3535, 0.6165], ["Al", 0.5864, 0.2277, 0.4283], ["O", 0.0755, 0.1588, 0.4489], ["O", 0.7456, 0.7044, 0.6855], ["Al", 0.6046, 0.9147, 0.2817], ["O", 0.1274, 0.6802, 0.862], ["O", 0.4963, 0.0433, 0.4238], ["O", 0.6713, 0.0115, 0.7268], ["O", 0.2007, 0.0245, 0.422], ["O", 0.0902, 0.9704, 0.7041], ["O", 0.2637, 0.2348, 0.5406], ["O", 0.7835, 0.9089, 0.4898], ["O", 0.1294, 0.7403, 0.6972], ["O", 0.7222, 0.0505, 0.825], ["Al", 0.852, 0.1059, 0.5774], ["O", 0.8838, 0.8416, 0.761], ["O", 0.8326, 0.7855, 0.3175], ["O", 0.939, 0.0742, 0.7981], ["Ti", 0.9899, 0.5821, 0.7241], ["Ti", 0.6766, 0.3895, 0.7755], ["Al", 0.9062, 0.0779, 0.4702], ["O", 0.344, 0.0645, 0.3322], ["O", 0.9315, 0.8275, 0.4276], ["Ti", 0.9094, 0.6991, 0.3636], ["O", 0.3955, 0.481, 0.6188], ["O", 0.9048, 0.4168, 0.555], ["O", 0.5312, 0.2431, 0.8141], ["O", 0.9167, 0.4801, 0.6672], ["O", 0.5072, 0.8359, 0.4924], ["O", 0.3688, 0.1385, 0.7224], ["O", 0.0524, 0.6941, 0.4177], ["Al", 0.2853, 0.5173, 0.3736], ["O", 0.4392, 0.2025, 0.4798], ["Ti", 0.6348, 0.6713, 0.3233], ["Ti", 0.0495, 0.987, 0.7959], ["O", 0.877, 0.007, 0.6917], ["O", 0.4084, 0.2625, 0.6373], ["Al", 0.1808, 0.0104, 0.3511], ["O", 0.3154, 0.622, 0.4287], ["Al", 0.8629, 0.3274, 0.4959], ["Al", 0.6153, 0.1363, 0.8209], ["Ti", 0.1516, 0.5526, 0.8299], ["Al", 0.4229, 0.6514, 0.4809], ["N", 0.934, 0.5678, 0.3319], ["N", 0.9414, 0.2711, 0.3384], ["Ti", 0.1022, 0.8602, 0.455], ["Ti", 0.3489, 0.0994, 0.7957], ["O", 0.4907, 0.0283, 0.6625], ["O", 0.6861, 0.2695, 0.488], ["O", 0.6006, 0.4934, 0.7757], ["Ti", 0.6314, 0.5937, 0.5379], ["Ti", 0.7386, 0.7642, 0.4333], ["O", 0.6508, 0.3169, 0.7115], ["Al", 0.2143, 0.699, 0.4175], ["O", 0.0531, 0.0604, 0.3377], ["Ti", 0.1617, 0.8583, 0.8537], ["O", 0.3282, 0.5726, 0.5334], ["O", 0.3169, 0.006, 0.8674], ["Ti", 0.7637, 0.9499, 0.7603], ["O", 0.5759, 0.0093, 0.3299], ["O", 0.4548, 0.547, 0.3624], ["O", 0.095, 0.5426, 0.7636], ["O", 0.3547, 0.3708, 0.4459], ["O", 0.7334, 0.261, 0.3822], ["O", 0.772, 0.2867, 0.8045], ["Al", 0.9068, 0.9551, 0.2938], ["Al", 0.1279, 0.8662, 0.6561], ["O", 0.476, 0.0154, 0.783], ["Al", 0.9047, 0.8686, 0.6876], ["Al", 0.979, 0.1867, 0.6832], ["Ti", 0.946, 0.8594, 0.562], ["O", 0.8467, 0.5682, 0.7622], ["Al", 0.6445, 0.8639, 0.5326], ["O", 0.0426, 0.3671, 0.8431], ["Ti", 0.2752, 0.204, 0.4732], ["O", 0.9261, 0.0051, 0.5753], ["O", 0.2629, 0.8267, 0.4674], ["Al", 0.4241, 0.9843, 0.3589], ["O", 0.4888, 0.901, 0.2339], ["O", 0.5904, 0.7136, 0.57], ["O", 0.7189, 0.6113, 0.3917], ["O", 0.9581, 0.4069, 0.4405], ["O", 0.2165, 0.144, 0.8001], ["N", 0.1054, 0.9067, 0.5261], ["H", 0.2956, 0.7923, 0.2452], ["H", 0.593, 0.4366, 0.2983], ["H", 0.4664, 0.9718, 0.2302], ["H", 0.0205, 0.9245, 0.225], ["H", 0.4725, 0.062, 0.8954], ["H", 0.6161, 0.077, 0.9195], ["H", 0.6009, 0.2093, 0.9097], ["H", 0.7321, 0.0132, 0.8573]]}, "definitions": "The barrier for holes is the channel's valence edge less the insulator's, and that for electrons is the insulator's conduction edge less the channel's. By our own rule, the glass's valence edge passes over one filled level for every 20 anions, which in oxides usually puts it 0.2 to 0.7 eV under the highest, and with nitrogen can put it further. Its conduction edge passes over up to as many empty levels that are spread over fewer than ten atoms.", "run_times": ["r²SCAN and HSE06 on the channel in our DFT code, 2 runs (3 to 12 atoms): 24 to 45 s each on 16 vCPUs (AMD EPYC, Intel Xeon).", "melt, quench and vibrations of the glass with PET-MAD, 6 runs (112 atoms): 2,227 to 2,305 s each on 4 vCPUs (AMD EPYC).", "r²SCAN relaxation of the glass in our DFT code, 6 runs (112 atoms): 220 to 938 s each on 16 vCPUs (AMD EPYC).", "levels of the glass in our DFT code, once with HSE06 and twice with dielectric-dependent PBE0, 6 runs (112 atoms): 280 to 652 s each on 16 vCPUs (AMD EPYC).", "melt and quench of the film with PET-MAD, 16 runs (145 atoms): 2,297 to 2,906 s each on 4 vCPUs (AMD EPYC, Intel Xeon).", "relaxation of the sheet on the film with PET-MAD and D3, 16 runs (181 atoms): 449 to 1,106 s each on 4 vCPUs (AMD EPYC, Intel Xeon).", "r²SCAN+rVV10 relaxation of the stack in our DFT code, 16 runs (181 atoms): 94 to 203 s each on 16 vCPUs (AMD EPYC, Intel Xeon)."]}